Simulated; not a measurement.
{"formula": "La4SiAs2Se", "space_group": "P2/m", "property": "vacancy", "of": {"defect": "La vacancy", "site": ["La", "2n", 0.2514, 0.5, 0.2478], "charge": 0}, "method": {"name": "r²SCAN+rVV10 supercell, relaxed in a fixed cell", "program": "dft", "known_error": "In 25 pure metals the vacancy's energy was 0.3 eV from the measured one on average and up to 1.1 eV off; no alloy or metallic compound was checked, and of magnetic compounds only two oxides, whose O vacancies were 0.3 and 0.9 eV too high."}, "notes": ["It is in a supercell of 48 atoms that repeats every 11.5 Å.", "Its cell was run without spin, so no moment was looked for.", "In the compound the chemical potential of La is at most its element's, and wherever it is lower, the vacancy costs less by as much.", "An element's sites are numbered in the order in which the structure lists them."], "values": {"formation_energy_with_its_atom_put_in_its_element_eV": 5.3, "the_same_with_no_atom_moved_eV": 6.44, "element_as": "double hcp La (space group P6_3/mmc)", "change_of_net_moment_muB": null}, "structure": {"cell": {"a": 7.561, "b": 4.352, "c": 7.564, "beta": 109.29}, "sites": [["La", "2m", 0.2546, 0, 0.7575], ["La", "2n", 0.2514, 0.5, 0.2478], ["Si", "1a", 0, 0, 0], ["As", "1e", 0.5, 0.5, 0], ["As", "1g", 0.5, 0, 0.5], ["Se", "1f", 0, 0.5, 0.5]], "relaxed_in": "r²SCAN+rVV10", "starting_structure": "a calculated one from the Alexandria database"}, "ground_state": {"method": "r²SCAN+rVV10", "program": "dft", "energy_above_hull_meV_per_atom": 42, "magnetic_order": "none"}, "notes_on_the_results": {"notes": ["Of the sites that DFT relaxed, the cheapest is La2.", "Relaxing moves the nearest atoms: 3 As by between 0.17 Å inwards and 0.12 Å outwards; 2 Si by 0.12 to 1.40 Å inwards; 1 Se by 0.12 Å outwards. That counts only the distance from the site, and the whole move is up to 2.42 Å. The distances that shorten by 0.4 Å or more, to under 3.6 Å, are 1 La–Si from 5.32 to 3.24 Å, 1 Si–Si from 4.35 to 2.35 Å and 1 As–Si from 4.36 to 2.45 Å.", "A learned potential (PET-OMat) gave DFT its first guesses. It also pushed the atoms around this vacancy to look for other minima, and the lowest that it reached in that way led DFT to the form that counts. Such a search can miss a still lower one. Also relaxed: La1, 0.57 eV higher (its largest move is As's 0.22 Å); La2 from its first guess, 0.89 eV higher (its largest move is As's 0.15 Å). That comparison is only on the relaxation's coarser k-points."]}, "run_times": {"this_property": ["The learned potential PET-OMat, relaxations of a supercell with a vacancy (47 atoms, 2 defect positions): 24 s on 16 vCPUs (AMD EPYC).", "r²SCAN+rVV10 relaxation in a fixed cell, 4 runs (18 k-points): from 55 s (47 atoms, 5 steps) to 3.6 min (47 atoms, 4 steps) on 16 vCPUs, summing to 7.8 min.", "r²SCAN+rVV10 single point, 4 runs: from 43 s (8 atoms, 720 k-points) to 3.3 min (47 atoms, 120 k-points) on 16 vCPUs, summing to 6.8 min.", "r²SCAN+rVV10 single point (8 atoms, 108 k-points): 19 s on 4 vCPUs (Intel Xeon).", "Together these used 4.0 vCPU-hours.", "Its runs, timed or not, include those on the perfect crystal, but not any shared ones behind its element's energy."]}}